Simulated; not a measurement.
{"formula": "Cs2HgGaI3", "space_group": "Immm", "property": "plasma frequency and Fermi velocity", "method": {"name": "r²SCAN+rVV10", "program": "The DFT code and BoltzTraP2 26.3.1", "known_error": "In our tests on 28 metals, its plasma frequencies missed the measured ones by 13% in the median and were mostly too high, most of all in the magnets Fe and FeSn, at 1.7 and 2.6 times the measured."}, "caution": "Some of these results are doubtful; see the notes after them.", "values": {"plasma_frequency_eV": null, "rms_fermi_velocity_1e5_m_per_s": null, "resistivity_times_mean_free_path_1e-16_ohm_m2": null}, "structure": {"cell": {"a": 5.099, "b": 6.079, "c": 19.787}, "sites": [["Cs", "4i", 0, 0, 0.3522], ["Hg", "2b", 0, 0.5, 0.5], ["Ga", "2a", 0, 0, 0], ["I", "2d", 0.5, 0, 0.5], ["I", "4i", 0, 0, 0.1606]], "relaxed_in": "r²SCAN+rVV10", "starting_structure": "a calculated one from the Alexandria database"}, "ground_state": {"method": "r²SCAN+rVV10", "program": "dft", "energy_above_hull_meV_per_atom": 73, "magnetic_order": "none"}, "notes_on_the_results": {"notes": ["The sums over the Fermi surface are at 300 K, without spin–orbit coupling. The plasma frequency is Drude's, unscreened. All electrons are taken to have one mean free path λ, which isn't calculated. Correlations that make electrons heavier are left out. The figures below failed a check, so they are only a guide, and aren't given as values.", "The plasma frequency is 1.66 eV along a, 0.17 along b and 0.07 along c, with a root mean square of 0.96. The root-mean-square velocity is 9.26 × 10⁵ m/s. On their own k-mesh, these sums have 0.018 states per eV and atom at the Fermi level.", "The resistivity times λ is 203 × 10⁻¹⁶ Ω m² along a, 5000 along b and 25000 along c, with a harmonic mean of 580. A product of over 999 isn't given as a value, since it is only rough, and the k-mesh's noise can make it far too low.", "With under 0.02 states per eV and atom at the Fermi level the sums are unsure, since the k-meshes may miss or misjudge such small pockets of carriers.", "These figures aren't quite converged: between the two densest k-meshes that were used, the lowest, the middle and the highest plasma frequency differ by 0.00, 0.01 and 0.06 eV, and their root mean square by 4%.", "A plasma frequency under 0.2 eV may be mostly the k-mesh's noise.", "These figures fail our check of the slopes at some points, where the interpolated ones are about 16% too shallow.", "The remaining notes are on the crystal's structure and ground state.", "The ground state's bands, in r²SCAN+rVV10, touch or overlap only slightly, and that functional can close a real gap."]}, "run_times": {"this_property": ["r²SCAN+rVV10 single point with band energies, 19 runs (7 atoms, 200 k-points): from 11 s (bands at 312 k-points) to 2.0 min (bands at 2,586 k-points) on 16 vCPUs, summing to 15 min.", "BoltzTraP2, band interpolation and Boltzmann transport, 5 runs (7 atoms, 2 bands): from 4 s (50 irreducible k-points) to 38 s (2,186 irreducible k-points) on 4 vCPUs (AMD EPYC), summing to 57 s.", "BoltzTraP2, band interpolation and Boltzmann transport, 2 runs (7 atoms, 2 bands): 98 s (6,084 irreducible k-points) and 9.4 min (12,926 irreducible k-points) on 32 vCPUs (Intel Xeon).", "Together these used 9.9 vCPU-hours."]}}